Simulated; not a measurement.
{"formula": "Ba2Ag4Zn3Ga", "space_group": "P-4m2", "property": "Bader charges", "method": {"name": "r²SCAN, with Bader's analysis of the density", "program": "our DFT code", "known_error": "In our tests on over 100 crystals, our DFT code's and VASP's mean charges of an element differed by 0.01 e in the median, and by about 0.3 e at most, in perchlorates, where our DFT code's match a calculation with all the electrons."}, "notes": ["Sites are numbered by element in the order of the structure's list, and are given only where an element's atoms differ by 0.05 e or more.", "A Bader charge is not an oxidation state: in a salt it's usually smaller, and in an alloy it also counts how the atoms share the space.", "Our own script averages the atoms' charges, and gives any maximum of the density on a bond between two like atoms of a non-metal or metalloid to those atoms.", "Electrons between the atoms, as in an electride, count as an atom's unless the density has a maximum there."], "structure": {"cell": {"a": 4.746, "c": 10.342}, "sites": [["Ba", "2g", 0, 0.5, 0.2484], ["Ag", "1a", 0, 0, 0], ["Ag", "1b", 0.5, 0.5, 0], ["Ag", "2g", 0, 0.5, 0.6219], ["Zn", "1c", 0.5, 0.5, 0.5], ["Zn", "2g", 0, 0.5, 0.8815], ["Ga", "1d", 0, 0, 0.5]], "relaxed_in": "r²SCAN", "starting_structure": "a calculated one from the Alexandria database"}, "values": {"mean_charges_e": {"Ba": 1.27, "Ag": -0.6, "Zn": -0.01, "Ga": -0.1}, "charges_of_unlike_sites_e": {"Ag1": -0.51, "Ag2": -0.51, "Ag3": -0.69, "Zn1": 0.02, "Zn2": -0.03}, "mean_basin_volumes_Å3": {"Ba": 27.0, "Ag": 25.0, "Zn": 19.2, "Ga": 21.3}}, "ground_state": {"method": "r²SCAN", "program": "our DFT code", "energy_above_hull_meV_per_atom": 64, "magnetic_order": "none"}, "run_times": {"this_property": ["Our DFT code, r²SCAN single point with Bader charges (10 atoms, 384 k-points): 47 s on 4 vCPUs (AMD EPYC)."]}}